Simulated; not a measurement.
{"formula": "BaHfS3", "space_group": "Pnma", "property": "large polarons", "method": {"name": "r²SCAN, by Fröhlich's model and Feynman's solution of it, from the band masses, the Born charges and the vibrations at Γ", "program": "dft", "known_error": "In our tests on six simple semiconductors and halides, the electrons' coupling lay within 20% of the value that follows from measurements in five (listed by Devreese, arXiv:cond-mat/0004497) and was half of it in CuCl (whose measured phonon we took from memory), and holes, edges of d or f bands and compounds of Pb, Bi or Po weren't tested."}, "notes": ["Spin–orbit coupling is left out. Where an edge is made of the levels of Hf, other than s levels, it can change that carrier's mass severalfold, and the other values change with the mass.", "Masses are in electron masses, at the polar phonons' energy from each band edge, and α is the Fröhlich coupling. The model leaves out short-range forces, which can trap a carrier whatever its α.", "Here k is in the reciprocal vectors of the cell that is given.", "The remaining notes are on the crystal's structure and ground state.", "The gap in r²SCAN is typically 20 to 30% too narrow, by our tests.", "With spin–orbit coupling a gap in r²SCAN is usually too narrow, so it needn't be nearer the real one than the gap without."], "caution": "The crystal's structure or ground state is in some doubt; see the notes after the results.", "structure": {"cell": {"a": 7.059, "b": 9.96, "c": 7.012}, "sites": [["Ba", "4c", 0.0412, 0.25, 0.4917], ["Hf", "4a", 0, 0, 0], ["S", "4c", 0.4961, 0.25, 0.5591], ["S", "8d", 0.2144, 0.5308, 0.7147]], "relaxed_in": "r²SCAN", "starting_structure": "a calculated one from the Materials Project"}, "values": {"electron_frohlich_coupling": 1.31, "electron_polaron_binding_meV": 47, "electron_polaron_mass_m_e": 0.43, "hole_frohlich_coupling": null, "hole_polaron_binding_meV": null, "hole_polaron_mass_m_e": null, "mean_longitudinal_polar_phonon_meV": 35}, "ground_state": {"method": "r²SCAN", "program": "dft", "energy_above_hull_meV_per_atom": 0, "magnetic_order": "none"}, "notes_on_the_results": {"notes": ["ε∞ is 7.61 and ε₀ is 48.5, and 1/ε∞ − 1/ε₀, as a mean over directions, is 0.111. The longitudinal polar modes that screen most lie between 26 and 47 meV.", "Electrons, at Γ: the conductivity mass is 0.33, and α uses ⟨√m⟩² = 0.35. Summed over the polar modes, α is 1.31, and with a mean phonon of 35 meV the length √(ħ/2mω) is 17.5 Å. The polaron is bound by 47.4 meV, and its mass is 0.43.", "Holes, at Γ: the conductivity mass is 0.51, and α uses ⟨√m⟩² = 0.56, over 2 bands. Summed over the polar modes, α is 1.65, and with a mean phonon of 35 meV the length √(ħ/2mω) is 13.9 Å. The polaron is bound by 59.7 meV, and its mass is 0.72. With the band's anisotropy, the coupling is taken to add to the polaron's mass as α = 1.85 would in a round band. The bands' mixing, which is left out, would make the polaron heavier. By direction and band, the masses run from about 0.26 to 1.1 or more, so one mass stands for them only roughly. None of these numbers for the holes counts as a value, since in r²SCAN another valley at the zone-boundary point k = (0.5, 0, 0.5), or a flat stretch of the band, lies within 0.05 eV of their edge, and the model leaves that out.", "The remaining notes are on the crystal's structure and ground state.", "Learned potentials relaxed some other structures of this formula and put them higher, and DFT didn't calculate them, so one may still be lower."]}, "run_times": {"this_property": ["r²SCAN DFPT Γ-point phonons, permittivity and Born charges with their ground state (20 atoms, 36 k-points, further k-points of its own for the field's response): 2.9 min on 16 vCPUs (AMD EPYC).", "r²SCAN single point with band energies (20 atoms, 24 k-points, bands at 56 k-points): 14 s on 16 vCPUs (AMD EPYC).", "r²SCAN single point with band energies, 4 runs (20 atoms, 24 k-points): from 16 s (bands at 2 k-points) to 25 s (bands at 10 k-points) on 4 vCPUs (AMD EPYC), summing to 89 s.", "Together these used 56 vCPU-minutes."]}}